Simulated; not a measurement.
{"formula": "Ba3Pd2Pt7", "space_group": "R-3m", "property": "plasma frequency and Fermi velocity", "method": {"name": "r²SCAN", "program": "The DFT code and BoltzTraP2 26.3.1", "known_error": "In our tests on 28 metals, its plasma frequencies missed the measured ones by 13% in the median and were mostly too high, most of all in the magnets Fe and FeSn, at 1.7 and 2.6 times the measured."}, "notes": ["BoltzTraP2 interpolated the bands from 663 irreducible k-points. The sums over the Fermi surface are at 300 K, without spin–orbit coupling. The plasma frequency is Drude's, unscreened. All electrons are taken to have one mean free path λ, which isn't calculated. Correlations that make electrons heavier are left out."], "structure": {"cell": {"a": 5.56, "c": 27.211}, "sites": [["Ba", "3a", 0, 0, 0], ["Ba", "6c", 0, 0, 0.1408], ["Pd", "6c", 0, 0, 0.3312], ["Pt", "3b", 0, 0, 0.5], ["Pt", "18h", 0.1666, 0.8334, 0.251]], "relaxed_in": "r²SCAN", "starting_structure": "a calculated one from the Alexandria database"}, "values": {"plasma_frequency_eV": 2.83, "rms_fermi_velocity_1e5_m_per_s": 3.52, "resistivity_times_mean_free_path_1e-16_ohm_m2": 24.0, "lowest_plasma_frequency_eV": 1.26, "highest_plasma_frequency_eV": 3.35, "resistivity_times_mean_free_path_along_best_axis_1e-16_ohm_m2": 17.5, "resistivity_times_mean_free_path_along_worst_axis_1e-16_ohm_m2": 92.3}, "ground_state": {"method": "r²SCAN", "program": "dft", "energy_above_hull_meV_per_atom": 0, "magnetic_order": "none"}, "notes_on_the_results": {"notes": ["The plasma frequency is 3.35 eV in the ab plane and 1.26 along c, with a root mean square of 2.83. On their own k-mesh, these sums have 0.50 states per eV and atom at the Fermi level.", "The resistivity times λ is 17.5 × 10⁻¹⁶ Ω m² in the ab plane and 92.3 along c, with a harmonic mean of 24.0."]}, "run_times": {"this_property": ["r²SCAN single point with band energies (12 atoms, 196 k-points, bands at 42 k-points): 30 s on 4 vCPUs (AMD EPYC).", "r²SCAN single point with band energies, 6 runs (12 atoms, 196 k-points): from 12 s (bands at 98 k-points) to 33 s (bands at 663 k-points) on 16 vCPUs (AMD EPYC), summing to 2.4 min.", "BoltzTraP2, band interpolation and Boltzmann transport, 4 runs (12 atoms, 6 bands): from 5 s (98 irreducible k-points) to 6 s (42 irreducible k-points) on 4 vCPUs (AMD EPYC), summing to 21 s.", "Together these used 42 vCPU-minutes."]}}